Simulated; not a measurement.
{"material": "amorphous Si₀.₇Ta₀.₃O₂.₁₅ on AlGaAs₂", "family": "amorphous insulators on silicon, germanium and other cubic channels", "design": {"channel": "AlGaAs2", "host": "Si", "guest": "Ta", "share": 0.3, "nitrogen": 0}, "what": "one cell of amorphous Si₀.₇Ta₀.₃O₂.₁₅", "formula": "Ta10O73Si24", "method": "Quenched from the melt with the learned potential PET-MAD, which also gave the vibrations, and relaxed with its cell in r²SCAN (our DFT code). The gap with vibrations is from one snapshot, so its difference from the gap at rest is noisy. A gap is at Γ. It passes over one filled level for every 20 anions, and up to as many empty ones that are spread over fewer than ten atoms. The optical permittivity is from r²SCAN in VASP.", "check_against_measurements": {"summary": "This method failed its check, against internal photoemission from one group on 12 channels and photoemission from seven groups on silicon. Between channels, a change in the insulator's conduction edge over the channel's valence edge was 0.68 eV off (root mean square), where 0.5 was allowed and predicting no change gives 0.70. A change of insulator was 0.69 eV off for electrons, against 0.64, and 0.87 for holes, against 0.92. Without silica, both were about twice as far off as predicting no change. Against internal photoemission, the conduction edges of insulators other than silica lay 0.5 eV too low on silicon, on average, and 0.5 eV too high on germanium. Barriers for holes were 0.7 eV too high on average, and Al₂O₃'s and HfO₂'s on silicon 0.9 to 2.3 eV too high. Nine of the alloy channels weren't compared, SiGe among them. The channel's gap, which the barrier for electrons subtracts, is unchecked, as are the density, the permittivity and the bonds.", "properties": {}}, "caveats": ["By our own rule, a cell is partly crystallised if its cations' strongest Bragg peak is over half a perfect crystal's. Glassy ones have 0.15 to 0.4 of it, and some lie between.", "The hybrid's gaps of these glasses can miss those of real films by about 2 eV either way. Silica's is 9.9 eV against a measured 8.9 (Afanas'ev and Stesmans, 2000)."], "quench_ps": 13.8, "partly_crystallised": false, "density_g_cm3": 3.8, "optical_permittivity_zz": 2.683, "gap_ev": {"r2scan": 4.712, "hse06": 5.861, "dielectric_dependent_pbe0": 7.858, "dielectric_dependent_pbe0_with_vibrations": 7.887}, "cations": {"Si": {"anions_around": 4.0, "median_bond_angstrom": 1.617}, "Ta": {"anions_around": 5.1, "median_bond_angstrom": 1.935}}, "largest_force_left_ev_angstrom": 0.044, "structure_from_learned_potential": {"lattice_angstrom": [[11.697, 0.0, 0.0], [0.0, 11.697, 0.0], [0.0, 0.0, 11.697]], "sites_fractional": [["O", 0.0745, 0.8017, 0.7386], ["O", 0.6946, 0.2443, 0.5821], ["O", 0.8498, 0.6208, 0.7163], ["O", 0.5094, 0.2115, 0.2049], ["O", 0.6727, 0.6941, 0.9744], ["O", 0.8301, 0.8401, 0.8808], ["Si", 0.0524, 0.823, 0.6041], ["Si", 0.4215, 0.6467, 0.3605], ["Ta", 0.5614, 0.9371, 0.1547], ["Si", 0.9726, 0.3697, 0.2299], ["Si", 0.1793, 0.1204, 0.7876], ["Si", 0.1896, 0.6592, 0.2401], ["Si", 0.6163, 0.4722, 0.3167], ["O", 0.1397, 0.5866, 0.3473], ["O", 0.9125, 0.2431, 0.2356], ["O", 0.204, 0.9822, 0.7801], ["Si", 0.9053, 0.503, 0.6655], ["O", 0.9671, 0.4237, 0.106], ["O", 0.9035, 0.439, 0.3283], ["Ta", 0.9422, 0.4491, 0.9415], ["O", 0.5169, 0.7891, 0.1145], ["O", 0.5073, 0.4713, 0.85], ["O", 0.2648, 0.9217, 0.9851], ["Si", 0.1974, 0.5807, 0.9834], ["O", 0.9198, 0.632, 0.2261], ["O", 0.6418, 0.4082, 0.4385], ["O", 0.4362, 0.6879, 0.6778], ["O", 0.0787, 0.9589, 0.5751], ["O", 0.0233, 0.9259, 0.947], ["O", 0.0571, 0.1431, 0.7297], ["Ta", 0.3312, 0.065, 0.9872], ["Si", 0.7608, 0.2114, 0.9396], ["O", 0.9351, 0.013, 0.1551], ["Ta", 0.7763, 0.6969, 0.8466], ["O", 0.4829, 0.0188, 0.0396], ["O", 0.4466, 0.0119, 0.2602], ["O", 0.9124, 0.8277, 0.3381], ["O", 0.1929, 0.5879, 0.122], ["Si", 0.5401, 0.703, 0.0079], ["O", 0.4222, 0.4664, 0.6356], ["O", 0.3094, 0.1382, 0.1308], ["O", 0.8481, 0.3164, 0.9504], ["O", 0.4159, 0.1087, 0.8529], ["Si", 0.8551, 0.7732, 0.4551], ["O", 0.1174, 0.1266, 0.3], ["O", 0.7212, 0.7982, 0.4707], ["O", 0.6551, 0.0384, 0.671], ["O", 0.9175, 0.8156, 0.57], ["Si", 0.3668, 0.589, 0.6167], ["O", 0.1046, 0.3502, 0.2727], ["O", 0.497, 0.8931, 0.726], ["Si", 0.604, 0.8459, 0.4154], ["O", 0.4965, 0.5793, 0.0491], ["O", 0.3286, 0.2085, 0.3438], ["Ta", 0.9666, 0.1005, 0.2822], ["O", 0.856, 0.5797, 0.9394], ["O", 0.6456, 0.7234, 0.7523], ["O", 0.4837, 0.2792, 0.7302], ["O", 0.0948, 0.503, 0.9345], ["O", 0.0183, 0.5245, 0.5848], ["O", 0.4677, 0.3598, 0.0415], ["Si", 0.5352, 0.9851, 0.6305], ["O", 0.9043, 0.8081, 0.1064], ["O", 0.3229, 0.6893, 0.2728], ["O", 0.1858, 0.7089, 0.9297], ["O", 0.858, 0.1137, 0.6506], ["O", 0.828, 0.0919, 0.9614], ["Si", 0.4428, 0.4773, 0.9731], ["Si", 0.7292, 0.1532, 0.681], ["Si", 0.8511, 0.5662, 0.3249], ["Ta", 0.1455, 0.8613, 0.8774], ["O", 0.3495, 0.6143, 0.4785], ["O", 0.1206, 0.7335, 0.5241], ["Si", 0.5113, 0.4126, 0.7254], ["Ta", 0.0011, 0.0987, 0.581], ["O", 0.6276, 0.3915, 0.2045], ["Si", 0.699, 0.3809, 0.5624], ["O", 0.7149, 0.2073, 0.8078], ["Si", 0.4028, 0.1685, 0.7295], ["O", 0.5434, 0.9292, 0.5061], ["O", 0.1018, 0.7672, 0.222], ["O", 0.7151, 0.5677, 0.3004], ["Si", 0.3963, 0.1389, 0.2401], ["O", 0.639, 0.9081, 0.2988], ["O", 0.9412, 0.4289, 0.7763], ["Si", 0.9616, 0.7637, 0.2219], ["O", 0.9185, 0.0709, 0.4323], ["O", 0.4909, 0.5329, 0.3207], ["O", 0.2007, 0.1505, 0.9214], ["O", 0.2686, 0.1956, 0.7103], ["O", 0.4412, 0.0854, 0.6263], ["O", 0.7064, 0.9437, 0.0804], ["O", 0.3116, 0.5092, 0.9489], ["Ta", 0.8614, 0.9413, 0.0194], ["O", 0.2345, 0.5794, 0.6515], ["O", 0.8265, 0.4309, 0.5761], ["O", 0.471, 0.7458, 0.8946], ["Si", 0.5135, 0.7629, 0.7637], ["Ta", 0.1496, 0.5684, 0.5111], ["Si", 0.5682, 0.3, 0.1182], ["O", 0.6579, 0.2369, 0.0322], ["O", 0.8711, 0.6355, 0.443], ["O", 0.6341, 0.4393, 0.6702], ["O", 0.0914, 0.2116, 0.5062], ["O", 0.5135, 0.7437, 0.3895], ["O", 0.2104, 0.4086, 0.47], ["Ta", 0.1854, 0.2734, 0.3883]]}, "structure_after_r2scan": {"lattice_angstrom": [[11.752, 0.313, 0.089], [0.313, 11.918, -0.251], [0.089, -0.251, 11.406]], "sites_fractional": [["O", 0.0838, 0.8062, 0.7347], ["O", 0.706, 0.2324, 0.5661], ["O", 0.8411, 0.6067, 0.7128], ["O", 0.5119, 0.2295, 0.1987], ["O", 0.6593, 0.6839, 0.977], ["O", 0.825, 0.8226, 0.8873], ["Si", 0.0482, 0.8215, 0.6011], ["Si", 0.4168, 0.6466, 0.3606], ["Ta", 0.5682, 0.9374, 0.1586], ["Si", 0.9784, 0.3699, 0.2263], ["Si", 0.1811, 0.1121, 0.7913], ["Si", 0.1868, 0.6537, 0.2416], ["Si", 0.6187, 0.4731, 0.3172], ["O", 0.1467, 0.5741, 0.3446], ["O", 0.92, 0.2482, 0.2268], ["O", 0.2164, 0.9765, 0.78], ["Si", 0.9051, 0.4916, 0.657], ["O", 0.978, 0.4185, 0.0992], ["O", 0.9033, 0.4441, 0.3241], ["Ta", 0.9428, 0.4405, 0.934], ["O", 0.5148, 0.7937, 0.1257], ["O", 0.5147, 0.4868, 0.8521], ["O", 0.2608, 0.924, 0.9921], ["Si", 0.1912, 0.5799, 0.9738], ["O", 0.9091, 0.634, 0.225], ["O", 0.644, 0.4021, 0.4344], ["O", 0.4194, 0.715, 0.6795], ["O", 0.0781, 0.949, 0.5628], ["O", 0.0225, 0.9209, 0.9426], ["O", 0.0597, 0.1331, 0.7314], ["Ta", 0.3314, 0.0625, 0.9914], ["Si", 0.7684, 0.2075, 0.9305], ["O", 0.9392, 0.014, 0.1494], ["Ta", 0.7659, 0.686, 0.8485], ["O", 0.4783, 0.9985, 0.0363], ["O", 0.4704, 0.0346, 0.2664], ["O", 0.8972, 0.8248, 0.3489], ["O", 0.1893, 0.5871, 0.116], ["Si", 0.5269, 0.7078, 0.0128], ["O", 0.4398, 0.4941, 0.6342], ["O", 0.3186, 0.1447, 0.1353], ["O", 0.8575, 0.3057, 0.9417], ["O", 0.4176, 0.1309, 0.8701], ["Si", 0.8452, 0.772, 0.4679], ["O", 0.1297, 0.1302, 0.2898], ["O", 0.7099, 0.7946, 0.4882], ["O", 0.6664, 0.0317, 0.6544], ["O", 0.911, 0.8174, 0.5823], ["Si", 0.3639, 0.6069, 0.6211], ["O", 0.1065, 0.3494, 0.2774], ["O", 0.5076, 0.9059, 0.7383], ["Si", 0.5948, 0.8361, 0.4226], ["O", 0.4708, 0.5948, 0.0523], ["O", 0.3386, 0.2164, 0.3523], ["Ta", 0.9796, 0.1087, 0.2712], ["O", 0.8425, 0.5628, 0.9373], ["O", 0.637, 0.7191, 0.7515], ["O", 0.4573, 0.3023, 0.7367], ["O", 0.0853, 0.5128, 0.9243], ["O", 0.0179, 0.5192, 0.58], ["O", 0.4719, 0.3741, 0.0386], ["Si", 0.5396, 0.9896, 0.6358], ["O", 0.9056, 0.8109, 0.1104], ["O", 0.3178, 0.6868, 0.2716], ["O", 0.1885, 0.7074, 0.9259], ["O", 0.8661, 0.1014, 0.6457], ["O", 0.8275, 0.0834, 0.9524], ["Si", 0.438, 0.4871, 0.9717], ["Si", 0.7352, 0.1443, 0.6681], ["Si", 0.8466, 0.5695, 0.3267], ["Ta", 0.1545, 0.8594, 0.8781], ["O", 0.3427, 0.6204, 0.4798], ["O", 0.1106, 0.7251, 0.5169], ["Si", 0.5115, 0.4217, 0.7257], ["Ta", 0.01, 0.0939, 0.5764], ["O", 0.6367, 0.3969, 0.1971], ["Si", 0.7047, 0.3679, 0.5557], ["O", 0.7167, 0.203, 0.7979], ["Si", 0.4002, 0.1832, 0.743], ["O", 0.5274, 0.9267, 0.5101], ["O", 0.0921, 0.759, 0.2355], ["O", 0.7103, 0.5691, 0.3097], ["Si", 0.41, 0.1549, 0.2411], ["O", 0.6348, 0.8866, 0.3025], ["O", 0.9455, 0.4164, 0.7648], ["Si", 0.9527, 0.7609, 0.2292], ["O", 0.9304, 0.0823, 0.4222], ["O", 0.4902, 0.5314, 0.3216], ["O", 0.1937, 0.1431, 0.9297], ["O", 0.2652, 0.19, 0.7183], ["O", 0.4556, 0.1, 0.6402], ["O", 0.7107, 0.9497, 0.0855], ["O", 0.3063, 0.5033, 0.9358], ["Ta", 0.8646, 0.9374, 0.0163], ["O", 0.2341, 0.5859, 0.6571], ["O", 0.8294, 0.4181, 0.5667], ["O", 0.4634, 0.7595, 0.8996], ["Si", 0.5085, 0.7749, 0.7666], ["Ta", 0.1512, 0.5638, 0.5129], ["Si", 0.5728, 0.3101, 0.1106], ["O", 0.6629, 0.2406, 0.0231], ["O", 0.8675, 0.6364, 0.4501], ["O", 0.6387, 0.4177, 0.6733], ["O", 0.1009, 0.2069, 0.51], ["O", 0.506, 0.7387, 0.396], ["O", 0.2131, 0.4049, 0.4784], ["Ta", 0.1881, 0.2718, 0.3923]]}, "run_times": ["r²SCAN and HSE06 on the channel's crystal in our DFT code (8 atoms): 41 s on 16 vCPUs (AMD EPYC).", "melt, quench and vibrations of the glass with PET-MAD, 6 runs (107 atoms): 2,480 to 3,565 s each on 4 vCPUs (AMD EPYC).", "r²SCAN relaxation of the glass in our DFT code, 6 runs (107 atoms): 156 to 542 s each on 16 vCPUs (Intel Xeon).", "levels of the glass in our DFT code, once with HSE06 and twice with dielectric-dependent PBE0, 6 runs (107 atoms): 221 to 719 s each on 16 vCPUs (AMD EPYC, Intel Xeon).", "melt and quench of the insulator on the channel with PET-MAD, 10 runs (245 atoms): 529 to 1,305 s each on 16 vCPUs (AMD EPYC, Intel Xeon).", "r²SCAN relaxation of the stack in our DFT code, 10 runs (245 atoms): 223 to 1,096 s each on 16 vCPUs (AMD EPYC, Intel Xeon)."]}